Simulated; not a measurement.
{"formula": "Ni4IrGa5", "space_group": "P4/mmm", "property": "electric field gradients and quadrupole couplings", "method": {"name": "r²SCAN", "program": "our DFT code", "known_error": "These runs use's own PAW data, which differ from the ground state's."}, "notes": ["The gradients are for atoms at rest. Vzz is the tensor's principal value of largest size. A coupling is the size of eQVzz/h, for the isotope's tabulated quadrupole moment Q (Stone, IAEA, INDC(NDS)-0833, 2021). A site's number counts its element's sites in the structure's order.", "Spin–orbit coupling is left out, which can move the gradients at and beside Ir. In our tests it moved some heavy elements' by next to nothing, and Bi's in Bi₂Se₃ by over half."], "structure": {"cell": {"a": 2.91, "c": 14.559}, "sites": [["Ni", "2g", 0, 0, 0.2079], ["Ni", "2g", 0, 0, 0.403], ["Ir", "1a", 0, 0, 0], ["Ga", "1d", 0.5, 0.5, 0.5], ["Ga", "2h", 0.5, 0.5, 0.1108], ["Ga", "2h", 0.5, 0.5, 0.3056]], "relaxed_in": "r²SCAN", "starting_structure": "a calculated one from the Alexandria database"}, "values": {"sites": {"Ni1": {"Vzz_1e21_V_per_m2": -1.11, "asymmetry": 0.0, "isotope": "61Ni", "quadrupole_coupling_size_MHz": 4.34, "highest_NQR_line_MHz": 2.17}, "Ni2": {"Vzz_1e21_V_per_m2": -0.51, "asymmetry": 0.0, "isotope": "61Ni", "quadrupole_coupling_size_MHz": 2.0, "highest_NQR_line_MHz": 1.0}, "Ir": {"Vzz_1e21_V_per_m2": 8.55, "asymmetry": 0.0, "Vzz_axis": "along c", "isotope": "191Ir", "quadrupole_coupling_size_MHz": 169, "highest_NQR_line_MHz": 84.3}, "Ga1": {"Vzz_1e21_V_per_m2": 0.22, "asymmetry": 0.0, "isotope": "69Ga", "quadrupole_coupling_size_MHz": 0.895, "highest_NQR_line_MHz": 0.447}, "Ga2": {"Vzz_1e21_V_per_m2": -1.33, "asymmetry": 0.0, "isotope": "69Ga", "quadrupole_coupling_size_MHz": 5.49, "highest_NQR_line_MHz": 2.74}, "Ga3": {"Vzz_1e21_V_per_m2": 0.05, "asymmetry": 0.0, "isotope": "69Ga", "quadrupole_coupling_size_MHz": 0.214, "highest_NQR_line_MHz": 0.107}}}, "ground_state": {"method": "r²SCAN", "program": "our DFT code", "energy_above_hull_meV_per_atom": 53, "magnetic_order": "none"}, "notes_on_the_results": {"notes": ["By Löwdin's projections in our DFT code, Ir's d orbitals hold 8.14 electrons, and dxy + dx²−y² − (dxz + dyz)/2 − dz² is −0.06, with z along the axis of Vzz. These counts move charge from anions to cations, so they compare only between sites with like neighbours, and to about 0.03 electron. A positive imbalance makes Vzz more positive, but uneven p orbitals, which aren't counted, often outweigh it.", "The gradient at Ir is less sure than the known error says.", "The gradient at Ni1 and Ni2 is less sure than the known error says. In our repeats of gradients over 0.3 × 10²¹ V/m² that passed our other checks, our DFT code's and VASP's sizes differed by over a quarter at 17 of 48 sites of Ni, against 4% of the sites of most other elements.", "At Ni1, Ni2, Ga1, Ga2 and Ga3, a coarser mesh of k-points may change the gradient by up to a quarter, or by 0.04 × 10²¹ V/m² where it is small."]}, "run_times": {"this_property": ["Our DFT code, r²SCAN single point with electric field gradients (10 atoms, 3,136 k-points): 71 s on 4 vCPUs (Intel Xeon).", "Our DFT code, r²SCAN single point with electric field gradients on a coarser k-mesh as a check (10 atoms, 1,452 k-points): 43 s on 4 vCPUs (Intel Xeon).", "Our DFT code, r²SCAN single point (10 atoms, 864 k-points): 31 s on 4 vCPUs (AMD EPYC).", "Together these used 9.7 vCPU-minutes."]}}